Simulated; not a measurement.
{"property": "XPS core-level shifts at a defect", "host": "α-Al₂O₃", "formula": "Al2O3", "space_group": "R-3c", "defect": "N on a site of O", "symbol": "N_O(+3)", "charge": 3, "series": ["Core-level shifts of N in α-Al₂O₃", "Core-level shifts of the host's atoms around a guest on a site of O in α-Al₂O₃"], "method": "Every value is calculated by DFT, and not measured, in the plane-wave PAW program VASP 6.6.1. The cell has 190 sites, on a lattice from r²SCAN in our DFT code, with one mean-value k-point, a cutoff of 410 eV and the PAW files Al_GW, N and O. The start is the lowest state of this charge in an earlier search of many sites, shapes and spins, in r²SCAN and HSE06. Its relaxation is in the meta-GGA r²SCAN, as a closed shell. That state's bonds, charges and core levels are used to choose at most three atoms, within 5.5 Å of the defect. On that structure, r²SCAN, the screened hybrid HSE06 and the GGA PBEsol give each one's binding energy as the difference of two total energies (ΔSCF), without and with a whole core hole. Its electron leaves the cell, the valence electrons relax, and the atoms and the other core electrons are held. The hole has no spin, and there is no spin–orbit coupling. Such an energy holds a constant of the PAW file, so only its shift is given, from a reference in the same supercell. Our own code aligns each cell with the perfect one by its far atoms' core levels, and takes out the potential of a charged defect's images, as Kumagai and Oba's point charges (Phys. Rev. B 89, 195205) in the crystal's calculated static permittivity. Bader charges are from critic2, with the smooth valence density summed in the whole density's basins, so they can differ from all-electron ones. The warm-ups start from neutral atoms' density, which in a charged cell draws a harmless warning from VASP's mixer (BRMIX).", "definitions": "A positive shift is to a higher binding energy. It's that between two peaks of one sample, with one Fermi level, in the limit of few defects. A defect that moves the Fermi level also moves all the peaks together, which isn't counted. A charged defect's own potential is counted, with no screening by free carriers or by a nearby defect of the other sign. The initial-state part is from the Kohn–Sham core level in the ground state, and the screening part is the rest, which is negative where the electrons screen the hole better than at the reference. The final state is the one that an SCF with a closed shell reached, and there are no satellites, widths or intensities. Few atoms lie beside a dilute defect, so a shift doesn't show that its peak could be seen. A small v is a vacancy.", "lab_check": "This method missed its lab check, whose mark was a mean miss of 25%. On 36 shifts of a host's atom with one or two known bonds changed, r²SCAN's mean miss was 0.63 eV, or 56% of the measured shifts' mean size (59% in HSE06 and 52% in PBEsol). Of the 34 that were measured at 0.3 eV or more, it gave 33 the right sign and 1 almost no shift, but it gave the smaller shift of Si–H in silicon the wrong sign. All are lines of O, C, Si, Ge or As, so no metal's line was checked, and none was measured at a lone defect in a bulk crystal. They are of the same bond at a surface, at an interface or in a film, where its strain, screening and charge differ. Our shift was too large in 13 of the 14 where our defect was charged (mostly O–H), and too small in 15 of the 22 where it was neutral. On 6 shifts between two forms of a guest, mostly in heavily doped or implanted samples, r²SCAN's mean miss was 2.55 eV (89%), with every sign right. Most of that miss is from two shifts in SiO₂ between forms of opposite charge, which it made about 2.5 times too large.", "known_error": "In our tests in r²SCAN, a cell about twice as large moved 35 shifts at 16 charged defects by a mean 0.02 eV (1.5% of their mean size) and at most 0.08, and 12 shifts at 6 neutral ones by a mean 0.04 eV (6%) and at most 0.15, at a deep defect in silicon. A cutoff of 600 eV with harder PAW files for the light elements moved 20 shifts by a mean 0.01 eV (0.7%). Like atoms' core levels in the perfect cells differ by up to 0.04 eV, and mostly by under 0.01, so a shift of under 0.1 eV means little. Searching 61 defects again, with three times the random moves, found a lower state at 7 of their 183 stable charges (4%).", "notes": ["In our tests on a few gas molecules, the frozen core of this PAW file for Al put two Al 2p shifts a mean 0.15 eV (12%) off all-electron ΔSCF's in PySCF."], "lines": [{"line": "N 1s", "atom": "N1", "which": "the defect's own N", "neighbours_in_r²SCAN": "2 O at 1.49 to 1.51 Å and 3 Al at 2.09 to 2.27 Å", "Bader_charge_in_r²SCAN_e": -0.45, "against": "the line of N_O(-1) in the same crystal", "shift_eV": {"r²SCAN": 8.89, "HSE06": 9.03, "PBEsol": 8.48}, "agreement_between_methods": "The three methods agree on the sign. They span 0.55 eV, or 6% of their mean size.", "parts_in_r²SCAN_eV": {"initial_state": 9.15, "screening": -0.26}, "alignment_and_images_included_in_r²SCAN_eV": 1.36, "reference_sites_in_r²SCAN": [{"neighbours": "4 Al at 1.82 to 1.89 Å", "Bader_charge_e": -2.32}]}, {"line": "O 1s", "atom": "O2", "which": "the O whose bonds the defect changes most, or one of several such, which is on or near a site of its own, 1.5 Å from the nearest part of the defect", "neighbours_in_r²SCAN": "1 N at 1.49 Å and 3 Al at 1.86 to 2.17 Å", "Bader_charge_in_r²SCAN_e": -1.08, "against": "the line of O in the perfect crystal", "shift_eV": {"r²SCAN": 3.74, "HSE06": 3.84, "PBEsol": 3.63}, "agreement_between_methods": "The three methods agree on the sign. They span 0.21 eV, or 6% of their mean size.", "parts_in_r²SCAN_eV": {"initial_state": 4.2, "screening": -0.46}, "alignment_and_images_included_in_r²SCAN_eV": 1.0, "reference_sites_in_r²SCAN": [{"neighbours": "4 Al at 1.86 to 1.97 Å", "Bader_charge_e": -1.67}]}, {"line": "Al 2p", "atom": "Al5", "which": "the Al whose bonds the defect changes most, or one of several such, which is on or near a site of its own, 2.1 Å from the nearest part of the defect", "neighbours_in_r²SCAN": "5 O at 1.77 to 2.02 Å and 1 N at 2.09 Å", "Bader_charge_in_r²SCAN_e": 2.49, "against": "the line of Al in the perfect crystal", "shift_eV": {"r²SCAN": 1.59, "HSE06": 1.62, "PBEsol": 1.53}, "agreement_between_methods": "The three methods agree on the sign. They span 0.09 eV, or 6% of their mean size.", "parts_in_r²SCAN_eV": {"initial_state": 1.64, "screening": -0.05}, "alignment_and_images_included_in_r²SCAN_eV": 0.99, "reference_sites_in_r²SCAN": [{"neighbours": "6 O at 1.86 to 1.97 Å", "Bader_charge_e": 2.51}]}], "structure_in_r²SCAN": {"shape": "One N lies between the sites, with 2 O at 1.49 to 1.51 Å and 3 Al at 2.09 to 2.27 Å. A 4-fold site of O is empty, 1.10 Å from the N. Of the host's other atoms, these have drawn apart: O–Al from 1.97 to 2.74 Å.", "largest_force_eV_per_Å": 0.02, "triplet_above_the_closed_shell_at_this_structure_and_k_point_eV": 3.86, "nearest_and_most_shifted_atoms": {"columns": "atom, x, y and z (Å from the defect's middle), Bader charge (e), and initial-state shift (eV; Al 2p, N 1s and O 1s) from its own site in the perfect crystal, or for one of the defect's own atoms from its reference", "rows": ["N1 0.068 0.340 -0.427 -0.45 +9.15", "O2 1.144 -0.104 -1.351 -1.08 +4.20", "O3 -0.771 1.058 -1.457 -1.10 +4.23", "Al4 0.715 1.345 1.282 +2.50 +1.25", "Al5 -1.923 -0.287 -0.486 +2.49 +1.64", "Al6 0.565 -1.820 -0.940 +2.49 +1.56", "Al7 0.737 -1.700 1.895 +2.49 +1.22", "O8 2.001 -1.568 0.441 -1.66 +1.50", "O9 -0.096 -2.811 0.432 -1.68 +1.59", "O10 -0.278 2.670 0.494 -1.67 +0.91", "Al11 0.706 1.253 -2.711 +2.51 +1.53", "O12 1.364 -0.103 2.519 -1.67 +1.27", "O13 -1.054 -1.516 -1.766 -1.67 +1.44", "O14 2.354 1.297 0.454 -1.66 +1.04", "O15 -0.959 -1.665 2.528 -1.67 +1.16", "O16 -0.773 1.141 2.521 -1.67 +1.18"]}, "references": {"N_O(-1)": "One N lies on a 4-fold site of O, with 4 Al at 1.82 to 1.89 Å."}, "primitive_cell_Å": ["-4.7596 0.0000 0.0000", "2.3798 -4.1219 0.0000", "-2.3798 1.3740 4.3321"], "supercell_matrix": [[-2, -3, -1], [0, 2, -1], [3, 0, -1]], "nearest_image_Å": 12.7}, "run_times": ["r²SCAN relaxation in VASP, with core levels and a triplet's single point, 2 runs (190 atoms): 517 to 639 s each on 16 vCPUs (AMD EPYC, Intel Xeon).", "r²SCAN relaxation of the perfect cell in VASP, with core levels and Bader charges (190 atoms): 284 s on 16 vCPUs (AMD EPYC).", "r²SCAN single point in VASP, and its Bader charges in critic2, 3 runs (190 atoms): 181 to 226 s each on 16 vCPUs (AMD EPYC).", "r²SCAN single points without a core hole and with each, in VASP, from a semilocal warm-up, 4 runs (190 atoms): 305 to 669 s each on 16 vCPUs (AMD EPYC).", "HSE06 single point without a core hole, in VASP, from a semilocal warm-up, 3 runs (190 atoms): 892 to 979 s each on 16 vCPUs (AMD EPYC, Intel Xeon).", "HSE06 single point with a core hole, in VASP, from a semilocal warm-up, 6 runs (190 atoms): 922 to 1,168 s each on 16 vCPUs (AMD EPYC, Intel Xeon).", "PBEsol single points without a core hole and with each, in VASP, from a semilocal warm-up, 4 runs (190 atoms): 177 to 371 s each on 16 vCPUs (AMD EPYC, Intel Xeon).", "PBEsol single point without a core hole, in VASP, from a semilocal warm-up (190 atoms): 63 s on 16 vCPUs (Intel Xeon)."]}